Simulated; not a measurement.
{"formula": "Ti3Co", "space_group": "Cmcm", "property": "magnetocrystalline anisotropy and orbital moments", "method": {"name": "r²SCAN with spin–orbit coupling, in the projected form, by second variation, summed by tetrahedra", "program": "dft", "known_error": "On 20 ferromagnetic metals in our tests, given their measured structures and orders, it had the measured easy direction for 16 and the anisotropy constant within a factor of two for 10, but another order can reverse its sign. r²SCAN has no unique form for spins that can tilt. On 60 random magnets with small cells, in the DFT code but with smearing, older PAW data and coarser k-meshes, the spin–orbit part in its multicollinear form, which we trust less, differed from the projected form's by a median of 21%, and had the other sign for 6. In the projected form, second variation came within 10% of self-consistent runs for 56 of the 58 of those that had both."}, "notes": ["The anisotropy is for 0 K, and includes the dipolar energy. We haven't tested the orbital moments against measurements.", "An element's sites are numbered as they come in the structure.", "The remaining notes are on the crystal's structure and ground state.", "r²SCAN puts the magnetic metals Cr, Fe and Co too low in energy beside many of their compounds, so one that has been made can seem unstable, most of all where that element is among its competing phases.", "r²SCAN can give a metal moments that are too large, or that the real one lacks, and can choose the wrong order."], "caution": "The crystal's structure or ground state is in some doubt; see the notes after the results.", "values": {"anisotropy_constant_MJ_per_m3": 0.072, "anisotropy_energy_meV_per_magnetic_atom": 0.028, "easy_axis": "c", "hard_axis": "b", "direction_is_clear_of_the_k_point_error": true, "orbital_moments_μB": {"spins along c": {"Ti1": 0.003, "Co": 0.025}, "spins along a": {"Ti1": 0.001, "Co": 0.016}}}, "structure": {"cell": {"a": 2.901, "b": 9.992, "c": 8.476}, "sites": [["Ti", "4c", 0, 0.0745, 0.25], ["Ti", "8f", 0, 0.3693, 0.0522], ["Co", "4c", 0, 0.7718, 0.25]], "relaxed_in": "r²SCAN", "starting_structure": "a calculated one from the Alexandria database"}, "ground_state": {"method": "r²SCAN", "program": "dft", "energy_above_hull_meV_per_atom": 66, "magnetic_order": "antiferromagnetic", "kind_of_order_is_decided_in_this_method": false}, "notes_on_the_results": {"notes": ["In the calculated order, spins are parallel out to 4.50 Å, and opposed in all of the Co–Co pairs at 5.20 Å and in none at 5.80 Å. The real crystal's pattern can be another.", "Spin–orbit coupling is added to the collinear state by second variation. In r²SCAN the spin moments within atomic spheres are Ti1 ±0.06, Ti2 ±0.04, Co ±0.63 μB.", "The easiest direction is c. Spins along a cost 0.0278 meV per magnetic atom more, and along b, the hardest, 0.0304. The barrier between the first two is K = 0.072 MJ/m³, to within about 0.002 from the k-points and how they are summed.", "In meV per magnetic atom, the energy along a less that along c is made of +0.0266 from spin–orbit coupling in second variation with smearing, +0.0016 from removing the smearing and −0.0003 from the dipolar fields between the atoms (without a sample's shape). Half the change in each element's spin–orbit energy is Ti +0.0064, Co +0.0196. That splits what two elements cause together equally between them, and would add up to the first part if second order were exact.", "Orbital moments are means over a site's atoms, projected on orthogonalised (Löwdin) atomic orbitals, in second variation, and positive where parallel to the atom's spin.", "The dipolar part is summed over the spin density of the run without spin–orbit coupling. It leaves out each atom's field on itself, taking an atom to be all the points that lie nearest to it. With touching spheres as the atoms, it would be −0.0001 meV per magnetic atom, in place of −0.0003.", "In its projected form, r²SCAN sees the spin density only along the direction that is being tested, so a tilt of the spins away from that direction has no exchange field.", "The finest k-mesh has 1,296 points. The directions' energies are summed on it by tetrahedra, which have no smearing but converge more slowly with the k-mesh. The density, the spin and orbital moments and the elements' shares have a Gaussian smearing of 0.1 eV. The PAW data and the cutoff, of 561 eV, are the defaults of the DFT code.", "The remaining notes are on the crystal's structure and ground state.", "The magnetic order is undecided, since the lowest states are too close to rank with confidence."]}, "run_times": {"this_property": ["r²SCAN single point (16 atoms, 162 k-points, spin-polarised): 66 s on 8 vCPUs (Intel Xeon).", "NumPy and SciPy, dipolar sum over the spin density: 9 s on 8 vCPUs (Intel Xeon).", "r²SCAN single point with force-theorem magnetic anisotropy, continued from the converged state (16 atoms, 162 k-points, 1,296-point k-mesh for the non-self-consistent bands, spin-polarised): 15 min on 8 vCPUs (Intel Xeon).", "Together these used 2.2 vCPU-hours."]}}